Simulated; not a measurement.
{"formula": "Ba2MgZn4Si3", "space_group": "P-4m2", "property": "electric field gradients and quadrupole couplings", "method": {"name": "r²SCAN", "program": "dft", "known_error": "In our tests on 74 crystals, 83 quadrupole couplings of various elements lay typically 10% from the measured ones, and within 25% four times in five, though small ones can be far off."}, "notes": ["The gradients are for atoms at rest. Vzz is the tensor's principal value of largest size. A coupling is the size of eQVzz/h, for the isotope's tabulated quadrupole moment Q (Stone, IAEA, INDC(NDS)-0833, 2021). A site's number counts its element's sites in the structure's order."], "caution": "Some of these results are doubtful; see the notes after them.", "values": {"sites": {"Ba": {"Vzz_1e21_V_per_m2": 6.05, "asymmetry": 0.9, "isotope": "137Ba", "quadrupole_coupling_size_MHz": 34.5, "highest_NQR_line_MHz": 19.5}, "Mg": {"Vzz_1e21_V_per_m2": -1.63, "asymmetry": 0.0, "isotope": "25Mg", "quadrupole_coupling_size_MHz": 7.82, "highest_NQR_line_MHz": 2.35}, "Zn1": {"Vzz_1e21_V_per_m2": -2.17, "asymmetry": 0.0, "Vzz_axis": "along c", "isotope": "67Zn", "quadrupole_coupling_size_MHz": 6.41, "highest_NQR_line_MHz": 1.92}, "Zn2": {"Vzz_1e21_V_per_m2": -2.48, "asymmetry": 0.0, "Vzz_axis": "along c", "isotope": "67Zn", "quadrupole_coupling_size_MHz": 7.31, "highest_NQR_line_MHz": 2.19}, "Zn3": {"Vzz_1e21_V_per_m2": -2.14, "asymmetry": 0.17, "Vzz_axis": "along c (towards a neighbouring Si)", "isotope": "67Zn", "quadrupole_coupling_size_MHz": 6.33, "highest_NQR_line_MHz": 1.89}, "Si1": {"Vzz_1e21_V_per_m2": -1.81, "asymmetry": 0.0}, "Si2": {"Vzz_1e21_V_per_m2": 1.36, "asymmetry": 0.07}}}, "structure": {"cell": {"a": 4.417, "c": 10.948}, "sites": [["Ba", "2g", 0, 0.5, 0.2654], ["Mg", "1a", 0, 0, 0], ["Zn", "1c", 0.5, 0.5, 0.5], ["Zn", "1d", 0, 0, 0.5], ["Zn", "2g", 0, 0.5, 0.8588], ["Si", "1b", 0.5, 0.5, 0], ["Si", "2g", 0, 0.5, 0.625]], "relaxed_in": "r²SCAN", "starting_structure": "a calculated one from the Alexandria database"}, "ground_state": {"method": "r²SCAN", "program": "dft", "energy_above_hull_meV_per_atom": 72, "magnetic_order": "none"}, "notes_on_the_results": {"notes": ["At Ba, Mg, Si1 and Si2, a coarser mesh of k-points may change the gradient by up to a quarter, or by 0.04 × 10²¹ V/m² where it is small.", "Where the asymmetry is near 1, Vzz's sign and axis say little."]}, "run_times": {"this_property": ["r²SCAN single point with electric field gradients (10 atoms, 1,960 k-points): 31 s on 16 vCPUs (AMD EPYC).", "r²SCAN single point with electric field gradients (10 atoms, 800 k-points): 38 s on 4 vCPUs (AMD EPYC).", "Together these used 11 vCPU-minutes."]}}